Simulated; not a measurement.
{"formula": "Dy2O3", "space_group": "C2/m", "property": "doping limits", "method": {"name": "r²SCAN supercells of the charged native defects, at one k-point, corrected for their size, and set against HSE06's band edges", "program": "VASP 6.6.1, with our DFT code for the band edges and the permittivity, and pydefect 0.10.1 for the correction", "known_error": "Where two crystals' limits differed by 0.75 eV or more, the one with the lower value had reached the higher measured carrier density in 26 of 26 p-type pairs, mostly against three oxides, and 36 of 47 n-type ones, and in wide gaps the limits can be too hopeful by 0.7 eV or more."}, "notes": ["A limit is the Fermi level at which the first of these native defects costs nothing, and says nothing of whether a dopant dissolves or is shallow.", "The remaining notes are on the crystal's structure and ground state.", "Dy is calculated as trivalent, with its 4f electrons held in the core, so their moment and levels are left out. Its PAW file is pslibrary's, regenerated with an added f projector that was set by agreement with VASP.", "The gap in r²SCAN is usually too narrow, but the 4f levels that are left out, above all Pr's and Tb's, can really lie inside a wide gap, and make the real one narrower still."], "caution": "Some of these results are doubtful; see the notes after them.", "structure": {"cell": {"a": 13.91, "b": 3.486, "c": 8.596, "beta": 100.07}, "sites": [["Dy", "4i", 0.135, 0, 0.487], ["Dy", "4i", 0.1907, 0, 0.1373], ["Dy", "4i", 0.4669, 0, 0.1869], ["O", "2a", 0, 0, 0], ["O", "4i", 0.0287, 0, 0.6564], ["O", "4i", 0.2941, 0, 0.3764], ["O", "4i", 0.3251, 0, 0.0299], ["O", "4i", 0.3721, 0, 0.7175]], "relaxed_in": "r²SCAN", "starting_structure": "a calculated one from the Open Quantum Materials Database"}, "values": {"host_band_gap_eV": 5.56, "p_type_limit_above_valence_band_eV": 0.99, "n_type_limit_below_conduction_band_eV": -0.31, "growth_for_these_limits": "the best for each doping", "are_only_lower_bounds": true}, "ground_state": {"method": "r²SCAN", "program": "our DFT code", "energy_above_hull_meV_per_atom": 27, "magnetic_order_without_4f_moments": "none"}, "notes_on_the_results": {"notes": ["The limits are from vacancies of Dy and O; interstitial Dy and O; the antisites O on Dy and Dy on O. Of the sites of O, only three were calculated. Net charges are in brackets, with any spin. With its electrons paired, each is taken at its usual charges, or, if it has none, at growing charges of both signs, up to one that is too great for it, and beyond 4 only as far as its ions' full charges lead. Unpaired electrons are tried where one of those states has a level for them. A listed state needn't be the defect's stable one anywhere in the gap, and at a high charge may include carriers that the host traps beside it. The supercell has 75 atoms, and its images lie 10.2 Å apart. There, at one mean-value k-point, away from Γ, VASP relaxed 81 defect structures with PBEsol, and then, with r²SCAN, each defect's best at each charge that it held. A relaxation stops, often at its first step in the second functional, once it is predicted to gain under 4 meV more in the first or 8 meV in the second, and that gain is counted. One that runs out of steps may have up to 50 meV left. The size correction (after Kumagai and Oba) uses a static permittivity of 18 to 28 by axis.", "Aligned by the mean electrostatic potential, HSE06's valence-band top lies 0.72 eV below r²SCAN's, and its conduction-band bottom 0.26 eV above r²SCAN's, whose gap is 4.58 eV with the supercell's settings. The 4f electrons of Dy are held in the core, so any band edge, level or trapping that they would bring is left out. The chemical potentials are bounded by the crystal's competing phases, calculated in our DFT code with r²SCAN at 0 K, and by O₂ at 1000 K and 1 bar, with free energies from CODATA and the NIST-JANAF tables. Any lower form of its own formula is ignored.", "p-type limit: 0.99 eV, counted from the valence-band top into the gap. With the Fermi level there, the O vacancy (2+) costs nothing. This is in the growth that favours p-type doping most, with chemical potentials, counted from the elements at 0 K, of −8.06 eV for Dy and −1.10 eV for O, in equilibrium with O₂ gas at 1000 K and 1 bar.", "In that growth, with the Fermi level at the valence-band top, the formation energies, in the order in which the donors would pin it, are −1.97 eV for the O vacancy (2+), −1.45 eV for Dy on O (5+), −0.82 eV for interstitial Dy (3+), 1.40 eV for Dy on O (4+, spin 1/2), 4.93 eV for Dy on O (3+), 1.70 eV for the O vacancy (+, spin 1/2), 3.74 eV for interstitial Dy (2+, spin 1/2), 4.27 eV for O on Dy (2+, spin 1/2), 9.35 eV for Dy on O (2+, spin 1/2), 5.09 eV for O on Dy (+) and 14.30 eV for Dy on O (+). Around the O vacancy (2+), its 4 nearest Dy (at first 2.20 to 2.39 Å away) move about 0.15 Å outwards, and its nearest O (at first 2.67 Å away) moves about 0.35 Å inwards.", "n-type limit: −0.31 eV, counted from the conduction-band bottom into the gap, and so inside the band. Only with the Fermi level there would interstitial O (2−) and the Dy vacancy (3−) cost nothing. In a gap this wide, the error in that edge leaves it open whether n-type doping is hindered. This is in the growth that favours n-type doping most, with chemical potentials, counted from the elements at 0 K, of 0.00 eV for Dy and −6.47 eV for O, in equilibrium with elemental Dy.", "In that growth, with the Fermi level at the conduction-band bottom, the formation energies, in the order in which the acceptors would pin it, are 0.63 eV for interstitial O (2−), 0.95 eV for the Dy vacancy (3−), 2.26 eV for O on Dy (5−), 5.59 eV for O on Dy (4−, spin 1/2), 5.50 eV for Dy on O (3−), 5.27 eV for Dy on O (2−, spin 1/2), 8.00 eV for O on Dy (3−), 5.90 eV for the Dy vacancy (2−, spin 1/2), 3.91 eV for interstitial O (−, spin 1/2), 5.67 eV for Dy on O (−), 11.65 eV for O on Dy (2−, spin 1/2) and 15.46 eV for O on Dy (−). Where a defect costs more at a greater charge, by these energies it never takes that charge with the Fermi level in the gap. Interstitial O (2−) has 6 Dy at 2.33 to 2.46 Å and 8 O at 2.46 to 2.85 Å.", "HSE06 often falls short in a gap this wide. DD-RSH-CAM, a hybrid whose exact exchange follows the crystal's screening in r²SCAN, puts the band edges 6.8 eV apart, by our DFT code and without spin–orbit coupling. In oxides that is often 0.5 eV or more too wide. With its edges in place of HSE06's, the same defects would give a p-type limit of 1.89 eV and an n-type limit of 0.05 eV. In our tests on four oxides and nitrides, published n-type limits lay within about 0.2 eV of DD-RSH-CAM's, and three p-type ones between the two hybrids'.", "O on Dy (3+) is left out, since it doesn't hold that charge here, and takes electrons from the valence band or from distant atoms. Whether a defect holds a charge was tested only in PBEsol or r²SCAN, so a state that is left out might be held with the Fermi level between r²SCAN's band edge and HSE06's. A hole or an electron in a wide orbital that is made of a band's own states is taken to move with that band's edge from r²SCAN to HSE06. The formation energies above include that change, which is 0.72 eV for the Dy vacancy (2−, spin 1/2).", "A separate study of the O vacancy found a state at a charge of −2 that isn't counted here. In the same growth it would put the n-type limit at −0.01 eV, so the one that is given may be too hopeful.", "The remaining notes are on the crystal's structure and ground state.", "The crystal lies 27 meV per atom above another structure of this formula, one from the Materials Project in space group Ia-3."]}, "run_times": {"this_property": ["Our DFT code, r²SCAN single point (15 atoms, 60 k-points): 9 s on 4 vCPUs (AMD EPYC).", "Our DFT code, HSE06 single point with band energies (15 atoms, 36 k-points, bands at 4 k-points): 94 s on 16 vCPUs (AMD EPYC).", "Our DFT code, r²SCAN single point with band energies (15 atoms, 108 k-points, bands at 4 k-points): 11 s on 4 vCPUs (AMD EPYC).", "Our DFT code, r²SCAN DFPT Γ-point phonons, permittivity and Born charges with their ground state (15 atoms, 60 k-points, 80-point k-mesh for the field's response in a reduced basis, 192-point k-mesh for the sum of the electric susceptibility): 12 min on 16 vCPUs (Intel Xeon).", "pydefect, finite-size charge corrections, 105 runs: 2 to 4 s each on 4 vCPUs, summing to 4.5 min.", "Our DFT code, r²SCAN DFPT permittivity and Born charges with their ground state (15 atoms, 60 k-points, 80-point k-mesh for the field's response in a reduced basis, 192-point k-mesh for the sum of the electric susceptibility): 1.7 min on 16 vCPUs (AMD EPYC).", "Our DFT code, RPA@r²SCAN dielectric matrix at one q-point with its ground state (15 atoms, 3 k-points, 856 empty bands, 150 eV screening cutoff): 15 s on 16 vCPUs (AMD EPYC).", "Our DFT code, DD-RSH-CAM single point (15 atoms, 36 k-points): 59 s on 16 vCPUs (AMD EPYC).", "Our DFT code, DD-RSH-CAM's screened stand-in single point with band energies (15 atoms, 36 k-points, bands at 4 k-points): 1.8 min on 16 vCPUs (AMD EPYC).", "Its runs, timed or not, include those on the perfect crystal, and any on an element, but not those behind its hull of competing phases."]}}